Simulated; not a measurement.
{"formula": "Co5(P2O7)4", "space_group": "P-1", "property": "refractive index and optical absorption", "method": {"name": "r²SCAN+U by independent particles, moved to HSE06's gap, without excitons, local fields, phonons or spin–orbit coupling", "program": "dft", "known_error": "Our tests don't cover a spectrum that fails its checks."}, "notes": ["HSE06 can hold up moments and open a false gap in a compound that is really a metal, as many with one d electron or a mixed valence are.", "The remaining notes are on the crystal's structure and ground state.", "In our tests on oxides, the gap in r²SCAN with a U missed measured ones by 0.5 eV on average, and was about as often too wide as too narrow.", "r²SCAN+U can choose the wrong magnetic order, or give one to a crystal that really has none."], "caution": "Some of these results are doubtful; see the notes after them.", "values": {"refractive_index_at_589_nm": null, "onset_of_direct_absorption_at_1_per_μm_eV": null}, "structure": {"cell": {"a": 7.488, "b": 7.659, "c": 10.105, "alpha": 70.15, "beta": 86.65, "gamma": 87.07}, "sites": [["Co", "1a", 0, 0, 0], ["Co", "2i", 0.2419, 0.387, 0.3848], ["Co", "2i", 0.2569, 0.3379, 0.9404], ["P", "2i", 0.0508, 0.2591, 0.6885], ["P", "2i", 0.1816, 0.0557, 0.2612], ["P", "2i", 0.3439, 0.7168, 0.9843], ["P", "2i", 0.3408, 0.6965, 0.6992], ["O", "2i", 0.0148, 0.9246, 0.3281], ["O", "2i", 0.1256, 0.1955, 0.8373], ["O", "2i", 0.1083, 0.6075, 0.3219], ["O", "2i", 0.1557, 0.2041, 0.3298], ["O", "2i", 0.1319, 0.1475, 0.1022], ["O", "2i", 0.1972, 0.8418, 1.0157], ["O", "2i", 0.1992, 0.3301, 0.5781], ["O", "2i", 0.2119, 0.5395, 0.7757], ["O", "2i", 0.2654, 0.8422, 0.5767], ["O", "2i", 0.2927, 0.5144, 0.0398], ["O", "2i", 0.354, 0.9499, 0.2767], ["O", "2i", 0.3817, 0.7829, 0.8198], ["O", "2i", 0.4794, 0.3925, 0.3313], ["O", "2i", 0.5134, 0.7537, 0.0478]], "relaxed_in": "r²SCAN+U (U = 2.3 eV on Co)", "starting_structure": "a calculated one from the Alexandria database"}, "ground_state": {"method": "r²SCAN+U", "program": "dft", "energy_above_hull_meV_per_atom": 128, "magnetic_order": "antiferromagnetic", "kind_of_order_is_decided_in_this_method": false}, "notes_on_the_results": {"notes": ["The unshifted direct gap is under 0.15 eV. The dipoles grow as one over that gap, and a shift doesn't shrink them, so the absorption near the edge can be far too high. So none of the figures in these notes is given as a value.", "Optical spectrum by independent particles, in the DFT code with r²SCAN+U, without excitons, local fields, phonons or spin–orbit coupling. Every transition is moved up by 0.13 eV, which makes the least direct gap 0.26 eV, as in HSE06. That is also its band gap.", "The transition across r²SCAN+U's least direct gap is forbidden or nearly so: its Kane energy 2|p|²/m is under 0.01 eV. No transition at that point up to 3.0 eV higher has a mean Kane energy of 1 eV.", "Averaged over polarisations, absorption reaches 1 per μm (10⁴ cm⁻¹) at 0.26 eV, which is at the band gap of 0.26 eV, and 10 per μm at 0.40 eV. At 589 nm (2.10 eV) it is 11 per μm.", "Some polarisation reaches 1 per μm at 0.26 eV, and each has done so by 1.04 eV. But they don't all reach it at once until 1.28 eV, so no spread is given.", "Up to 7 eV, the mean ε₂, smoothed by 0.1 eV, has peaks of 8.1 at 0.3 eV, 1.6 at 1.5 eV and 2.7 at 2.2 eV.", "With the ions held, the mean permittivity is 9.28 in the static limit, for a long-wave index of 3.05 and a birefringence of 1.676. At 589 nm the mean refractive index is 2.21 (1.92 at 27° from c, 2.22 at 21° from a and 2.46 at 50° from b), with a birefringence of 0.536. That photon's energy lies above the direct gap, so the index there is the real part of a complex one, and can change fast with the wavelength. The mean index doesn't rise from 656 nm to 486, where it is 2.16 and 1.97, so it has no Abbe number.", "Sunlight (AM1.5G) offers 69.0 mA/cm² above the band gap of 0.26 eV, of which a film 500 nm thick on a mirror, with no reflection at its front, absorbs 52.6. With only the radiative loss of a perfect absorber with that gap, the film's efficiency would be 2.2%.", "The shift exceeds the gap that it corrects, so the strength of the absorption near the edge is uncertain. In a magnet one shift for all transitions is crude, and those within an ion's own shell, which colour many such crystals, are missing."]}, "run_times": {"this_property": ["HSE06 single point with band energies, 3 runs (82 atoms, 4 k-points, spin-polarised): from 87 s (bands at 3 k-points) to 2.9 min (bands at 7 k-points) on 32 vCPUs (AMD EPYC), summing to 6.0 min.", "PBEsol+U single point, 2 runs (82 atoms, 4 k-points, spin-polarised): 15 to 18 s each on 16 vCPUs (AMD EPYC).", "PBEsol+U search for the lowest filling of the orbitals (82 atoms, 4 k-points, spin-polarised, light settings): 2.5 min on 16 vCPUs (AMD EPYC).", "r²SCAN+U single point with independent-particle optics (82 atoms, 96 k-points, 578 bands, k·p interpolation between the k-points, spin-polarised): 8.8 min on 32 vCPUs (AMD EPYC).", "r²SCAN+U single point with independent-particle optics (82 atoms, 96 k-points, 1 k-point for the optics, 143 empty bands, spin-polarised): 15 min on 32 vCPUs (AMD EPYC).", "Together these used 17 vCPU-hours."]}}